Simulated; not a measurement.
{"formula": "ZnBe3O4", "space_group": "I-42m", "property": "refractive index and optical absorption", "method": {"name": "r²SCAN by independent particles, moved to HSE06's gap, without excitons, local fields, phonons or spin–orbit coupling", "program": "dft", "known_error": "In our tests on 54 crystals with direct gaps over 1.2 eV, it missed the refractive index measured below the gap by 3% on average, while Abbe numbers were about a quarter too high, and absorption near the edge was often only half the measured."}, "notes": ["The onsets share the error of HSE06's gap. In our tests on 19 crystals other than halides to which it gave over 6 eV, HSE06 missed the measured gap, mostly an edge of absorption, by 0.65 eV on average, and was usually too narrow.", "The remaining notes are on the crystal's structure and ground state.", "The gap in r²SCAN is typically 20 to 30% too narrow, by our tests."], "values": {"refractive_index_at_long_wavelengths": 1.75, "electronic_permittivity": 3.06, "refractive_index_at_589_nm": 1.76, "refractive_index_at_589_nm_by_polarisation": {"across c": 1.77, "along c": 1.76}, "birefringence_at_long_wavelengths": 0.003, "birefringence_at_589_nm": 0.004, "abbe_number": 73, "onset_of_direct_absorption_at_1_per_μm_eV": 6.39, "onset_above_band_gap_eV": 0.02, "onset_of_direct_absorption_at_10_per_μm_eV": 7.04, "direct_absorption_at_589_nm_per_μm": 0, "efficiency_of_an_ideal_solar_cell_0.5_μm_thick_by_direct_absorption_percent": 0.0}, "structure": {"cell": {"a": 4.021, "c": 7.839}, "sites": [["Zn", "2a", 0, 0, 0], ["Be", "2b", 0, 0, 0.5], ["Be", "4d", 0, 0.5, 0.25], ["O", "8i", 0.2209, 0.2209, 0.3631]], "relaxed_in": "r²SCAN", "starting_structure": "a calculated one from the Materials Project"}, "ground_state": {"method": "r²SCAN", "program": "dft", "energy_above_hull_meV_per_atom": 83, "magnetic_order": "none"}, "notes_on_the_results": {"notes": ["Every transition is moved up by 1.21 eV, which makes the least direct gap 6.37 eV, as in HSE06. That is also its band gap.", "The transition across r²SCAN's least direct gap, at Γ, is allowed: its Kane energy 2|p|²/m is 5.25 eV, as a mean over polarisations (7.9 across c and 0.00 along c). That is summed over the 2 transitions within about 0.03 eV of the lowest.", "Some polarisation reaches 1 per μm at 6.37 eV, and at 6.70 eV all of them do, a spread of 0.32 eV. By axis, it is first reached at 6.37 eV across c and 6.70 eV along c.", "Up to 13 eV, the mean ε₂, smoothed, has a peak of 2.2 at 9.7 eV."]}, "run_times": {"this_property": ["HSE06 single point with band energies (8 atoms, 75 k-points, bands at 2 k-points): 9 s on 16 vCPUs (AMD EPYC).", "r²SCAN single point with independent-particle optics, 2 runs (8 atoms, 245 k-points): 5 s (1 k-point for the optics, 13 empty bands) and 16 s (18 empty bands) on 4 vCPUs (AMD EPYC).", "Together these used 3.8 vCPU-minutes."]}}